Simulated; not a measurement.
{"formula": "Rb3Tl3GeO8", "space_group": "R-3m", "property": "spin–orbit splittings at the band edges", "method": {"name": "r²SCAN with spin–orbit coupling", "program": "dft", "known_error": "In our tests on 11 semiconductors with no atom heavier than tellurium, r²SCAN's split-off energies were typically 5% under the measured ones (in Carrier and Wei, arXiv:cond-mat/0403409), while its gaps are usually too narrow, and its spin splittings have had only one test against measurement (Sakano et al., arXiv:1205.3005)."}, "notes": ["The bands, and so the gap, were made self-consistent with spin–orbit coupling, with no atom moved.", "The crystal has an inversion, which with time reversal keeps every level twofold, so no band's spins are split.", "Coordinates of k are in the reciprocal axes of the conventional cell.", "The remaining notes are on the crystal's structure and ground state.", "The gap in r²SCAN is typically 20 to 30% too narrow, by our tests."], "structure": {"cell": {"a": 6.647, "c": 19.668}, "sites": [["Rb", "9d", 0.5, 0, 0.5], ["Tl", "9e", 0.5, 0, 0], ["Ge", "3a", 0, 0, 0], ["O", "6c", 0, 0, 0.2733], ["O", "18h", 0.1428, 0.8572, 0.0548]], "relaxed_in": "r²SCAN", "starting_structure": "a calculated one from the Alexandria database"}, "values": {"r²SCAN_gap_without_the_coupling_eV": 1.21, "r²SCAN_gap_with_the_coupling_eV": 1.21, "valence_top_at": "zone-boundary point k = (0, 0, 1.5)", "conduction_bottom_at": "Γ", "valence_spin_splitting_meV": 0, "valence_spin_splitting_coefficient_α_eV_Å": 0, "conduction_spin_splitting_meV": 0, "conduction_spin_splitting_coefficient_α_eV_Å": 0}, "ground_state": {"method": "r²SCAN", "program": "dft", "energy_above_hull_meV_per_atom": 76, "magnetic_order": "none"}, "notes_on_the_results": {"notes": ["Without the coupling, the valence edge at the zone-boundary point k = (0, 0, 1.5) has three levels within 64 meV. With it, the second pair of levels there lies 55 meV lower than the first, and the third 85 meV lower. The closest fit to one threefold level has a split-off energy of 39 meV. That doesn't count as a value, since unrelated levels can fit so small an energy by chance.", "Without the coupling, the conduction edge isn't a threefold level that lies clear of the other bands, so it gets no split-off energy."]}, "run_times": {"this_property": ["r²SCAN+SOC single point with band energies (15 atoms, 50 k-points, with a search for the band edges over many further k-points): 12 s on 16 vCPUs (Intel Xeon)."]}}